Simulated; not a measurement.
{"formula": "La8CoPt2", "space_group": "C2/m", "property": "magnetic ordering temperature, exchange couplings and magnons", "method": {"name": "r²SCAN linear response, with a classical Monte Carlo", "program": "The DFT code and UppASD 6.0.2"}, "notes": ["The spins are turned slightly, with all the electrons free to relax, and the energy is mapped on E = −Σ J e·e over pairs of unit vectors, so a positive J favours parallel spins.", "The response is on a k-mesh of 270 points, with 122 empty bands and a smearing of 0.1 eV.", "The model leaves out anisotropy, which can hold a collinear order against a small gain.", "The Curie–Weiss temperature is much rougher than an ordering temperature, and can have the wrong sign where couplings compete.", "A coupling's neighbours are the number of such pairs that an atom of its first site has, on average.", "An element's sites are numbered as they come in the structure.", "The values leave out spin–orbit coupling.", "The remaining notes are on the crystal's structure and ground state.", "r²SCAN puts the magnetic metals Cr, Fe and Co too low in energy beside many of their compounds, so one that has been made can seem unstable, most of all where that element is among its competing phases."], "caution": "Some of these results are doubtful; see the notes after them.", "structure": {"cell": {"a": 19.282, "b": 3.966, "c": 9.25, "beta": 94.01}, "sites": [["La", "4i", 0.0946, 0, 0.5405], ["La", "4i", 0.1561, 0, 0.9763], ["La", "4i", 0.2784, 0, 0.6635], ["La", "4i", 0.4912, 0, 0.8094], ["Co", "2a", 0, 0, 0], ["Pt", "4i", 0.3315, 0, 0.2636]], "relaxed_in": "r²SCAN", "starting_structure": "a calculated one from the Alexandria database"}, "values": {"curie_temperature_K": null, "mean_field_temperature_K": null, "curie_weiss_temperature_K": 30, "model_keeps_the_order": false, "magnon_bandwidth_meV": null, "mean_spins_with_what_they_induce_μB": {"La2": 0.4, "La3": 0.11, "Co": 0.15}, "chief_couplings": [{"pair": "La2–Co", "distance_Å": 3.03, "neighbours": 1, "spins": "parallel", "J_meV": -2.17}, {"pair": "La3–La3", "distance_Å": 3.72, "neighbours": 2, "spins": "parallel", "J_meV": 1.21}, {"pair": "La3–La3", "distance_Å": 3.97, "neighbours": 2, "spins": "parallel", "J_meV": 0.66}, {"pair": "La2–La3", "distance_Å": 3.86, "neighbours": 1, "spins": "opposed", "J_meV": 0.05}, {"pair": "La2–La3", "distance_Å": 4.01, "neighbours": 2, "spins": "opposed", "J_meV": 0.92}, {"pair": "La2–La3", "distance_Å": 6.62, "neighbours": 1, "spins": "opposed", "J_meV": -1.92}, {"pair": "La2–La3", "distance_Å": 7.72, "neighbours": 2, "spins": "opposed", "J_meV": -1.09}, {"pair": "La2–La2", "distance_Å": 3.97, "neighbours": 2, "spins": "parallel", "J_meV": 2.78}, {"pair": "La2–La2", "distance_Å": 4.13, "neighbours": 2, "spins": "parallel", "J_meV": 1.93}, {"pair": "Co–Co", "distance_Å": 3.97, "neighbours": 2, "spins": "parallel", "J_meV": -0.31}]}, "ground_state": {"method": "r²SCAN", "program": "dft", "energy_above_hull_meV_per_atom": 50, "magnetic_order": "ferrimagnetic"}, "notes_on_the_results": {"notes": ["No d or f shell in it has a moment of over 0.25 μB, so the model takes the atoms with the largest moments for its spins. Such moments needn't act as rigid spins, so its temperatures may be far off.", "In this calculation it is a metal.", "All of one atom's couplings add up to: La2 +15.0, La3 +9.00, Co +0.37 meV. In such a sum each counts as positive where it favours this order. The model fades them out between 7 and 14 Å, and each sum is of the faded ones, though the chief couplings are given whole. Couplings that aren't listed change these sums markedly. In the model, parallel spins lie 3.8 meV per spin above this order, with the structure held.", "Cooled in UppASD, the model ends in a spiral or canted state, 0.07 meV per spin below this order. That gain is 1.4% of the cooled state's energy. In that state the La2–Co pairs at 3.03 Å that are parallel in this order have a mean cosine of +0.16, and the La2–Co pairs at 6.91 Å that are parallel in this order have a mean cosine of +0.28.", "In a classical Monte Carlo (UppASD) the cooled state orders at 33 K, against 51 K in mean field. Since that state isn't the collinear order that was calculated, neither of its temperatures is given as a value. Couplings from small turns may not hold so far from the calculated order, so they suggest only that turning some spins would lower it. Moments this small change their size as they turn, which the model leaves out, so the temperatures may be wrong by a factor of two or more. In a ferrimagnet the Curie–Weiss temperature describes only the susceptibility far above the transition, and says little about the transition itself.", "The remaining notes are on the crystal's structure and ground state.", "DFT often gives a metal weak moments that the real one lacks, so this one's may not be real."]}, "run_times": {"this_property": ["r²SCAN single point (11 atoms, 60 k-points, spin-polarised, light settings): 51 s on 4 vCPUs (AMD EPYC).", "r²SCAN single point with exchange couplings (11 atoms, 270 k-points, spin-polarised): 80 min on 16 vCPUs (AMD EPYC).", "UppASD, classical Heisenberg Monte Carlo temperature scan with the model's ground state (5 spins and 420 couplings per cell, supercells of some thousands of spins): 28 s on 16 vCPUs (AMD EPYC).", "Together these used 21 vCPU-hours."]}}